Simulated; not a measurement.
{"formula": "Th5Pb4", "space_group": "P6_3/mcm", "property": "electric field gradients and quadrupole couplings", "method": {"name": "r²SCAN", "program": "dft", "known_error": "In our tests on 74 crystals, 83 quadrupole couplings of various elements lay typically 10% from the measured ones, and within 25% four times in five, though small ones can be far off."}, "notes": ["The gradients are for atoms at rest. Vzz is the tensor's principal value of largest size. A coupling is the size of eQVzz/h, for the isotope's tabulated quadrupole moment Q (Stone, IAEA, INDC(NDS)-0833, 2021). A site's number counts its element's sites in the structure's order.", "Spin–orbit coupling is left out, which can move the gradients at and beside Th and Pb. In our tests it moved some heavy elements' by next to nothing, and Bi's in Bi₂Se₃ by over half."], "caution": "The crystal's structure or ground state is in some doubt; see the notes after the results.", "values": {"sites": {"Th1": {"Vzz_1e21_V_per_m2": 36.1, "asymmetry": 0.0, "Vzz_axis": "along c (towards a neighbouring Th)", "isotope": "229Th", "quadrupole_coupling_size_MHz": 2717, "highest_NQR_line_MHz": 815}, "Th2": {"Vzz_1e21_V_per_m2": 2.14, "asymmetry": 0.03, "Vzz_axis": "along c", "isotope": "229Th", "quadrupole_coupling_size_MHz": 161, "highest_NQR_line_MHz": 48.2}, "Pb1": {"Vzz_1e21_V_per_m2": 43.2, "asymmetry": 0.0}, "Pb2": {"Vzz_1e21_V_per_m2": -7.13, "asymmetry": 0.21}}}, "structure": {"cell": {"a": 9.833, "c": 6.643}, "sites": [["Th", "4d", "1/3", "2/3", 0], ["Th", "6g", 0.2796, 0, 0.25], ["Pb", "2b", 0, 0, 0], ["Pb", "6g", 0.6192, 0, 0.25]], "relaxed_in": "r²SCAN", "starting_structure": "a calculated one from the Materials Project"}, "ground_state": {"method": "r²SCAN", "program": "dft", "energy_above_hull_meV_per_atom": 0, "magnetic_order": "none"}, "notes_on_the_results": {"notes": ["At Th2, a coarser mesh of k-points changes the gradient by 7%.", "At Pb1 and Pb2, a coarser mesh of k-points may change the gradient by up to a quarter, or by 0.04 × 10²¹ V/m² where it is small.", "We haven't compared a gradient at Th1, Th2, Pb1 and Pb2 with measurement, so the known error doesn't cover it.", "The remaining notes are on the crystal's structure and ground state.", "Learned potentials relaxed some other structures of this formula and put them higher, and DFT didn't calculate them, so one may still be lower."]}, "run_times": {"this_property": ["r²SCAN single point with electric field gradients, 2 runs (18 atoms): 13 s (200 k-points) and 21 s (490 k-points) on 16 vCPUs (AMD EPYC)."]}}